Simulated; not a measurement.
{"formula": "Sn2VBr6", "space_group": "P2_1/c", "property": "magnetic ordering temperature, exchange couplings and magnons", "method": {"name": "r²SCAN+U+rVV10 (U = 1 eV on V) fit to collinear orders' energies, with a classical Monte Carlo", "program": "The DFT code and UppASD 6.0.2", "known_error": "On oxides and fluorides with a U it was mostly too low, and came within a quarter of the measured ordering temperature for 7 of 9 in our first test but only 1 of 11 in a second, where it gave 0.1 to 2 times the measured one, and it was far too high for a ferromagnetic iodide."}, "notes": ["These values belong to the calculated collinear order, which may well not be the real one, and another order would have others.", "The couplings are from the energies of collinear orders, with the relaxed crystal held. 13 runs were made, in cells of up to 36 atoms. The k-meshes have 12 to 24 points.", "The Curie–Weiss temperature is much rougher than an ordering temperature, and can have the wrong sign where couplings compete.", "A coupling's neighbours are the number of such pairs that an atom of its first site has, on average.", "With the same couplings, quantum spins S would have mean-field and Curie–Weiss temperatures (S + 1)/S times as large as these classical ones.", "With a U the couplings and magnons may still be too strong. Classical spins order too low, which can hide that in the temperature.", "The values leave out spin–orbit coupling.", "The remaining notes are on the crystal's structure and ground state.", "In our tests on five chlorides and bromides, the gap in r²SCAN with a U was up to 1.5 eV too narrow.", "r²SCAN+U+rVV10 can choose the wrong magnetic order, or give one to a crystal that really has none."], "caution": "The crystal's structure or ground state is in some doubt; see the notes after the results.", "structure": {"cell": {"a": 6.884, "b": 7.871, "c": 11.989, "beta": 123.94}, "sites": [["Sn", "4e", 0.3313, 0.147, 0.798], ["V", "2a", 0, 0, 0], ["Br", "4e", 0.1507, 0.0247, 0.255], ["Br", "4e", 0.2293, 0.7075, 0.0583], ["Br", "4e", 0.3642, 0.1758, 0.0434]], "relaxed_in": "r²SCAN+U+rVV10 (U = 1 eV on V)", "starting_structure": "a calculated one from the Alexandria database"}, "values": {"curie_temperature_K": 1.3, "mean_field_temperature_K": 1.8, "curie_weiss_temperature_K": 1.8, "model_keeps_the_order": true, "magnon_bandwidth_meV": 0.48, "spin_wave_stiffness_meV_Å2": 2.3, "exchange_stiffness_pJ_per_m": 0.01, "mean_spins_with_what_they_induce_μB": {"V": 3.0}, "chief_couplings": [{"pair": "V–V", "distance_Å": 6.88, "neighbours": 2, "J_meV": 0.11}, {"pair": "V–V", "distance_Å": 7.17, "neighbours": 4, "J_meV": 0.03}, {"pair": "V–V", "distance_Å": 7.26, "neighbours": 4, "J_meV": 0.03}]}, "ground_state": {"method": "r²SCAN+U+rVV10", "program": "dft", "energy_above_hull_meV_per_atom": 9, "magnetic_order": "ferromagnetic", "kind_of_order_is_decided_in_this_method": false}, "notes_on_the_results": {"notes": ["They are fitted to E = −Σ J e·e over pairs of unit vectors, so a positive J favours parallel spins. There are 4 couplings, out to 7.9 Å, which take in those of longer bonds. Of the couplings, 1 is too small to tell from none, and taken as none. The fit misses the energies by 0.01 meV per spin, where those energies span 0.36 meV per spin.", "All of one atom's couplings add up to: V +0.47 meV.", "In the model this order is stable against every small turn, so no spiral, canting or other order lies lower.", "The magnons are from linear spin-wave theory without anisotropy. Their stiffness is the geometric mean of three principal values that run from 1.3 to 4.4 meV Å².", "The remaining notes are on the crystal's structure and ground state.", "The magnetic order is undecided, since the lowest states are too close to rank with confidence.", "The gap depends on the order: in r²SCAN+U+rVV10 and on the same k-points, another state, with opposed spins and no net moment, has a gap that is 0.05 eV wider."]}, "run_times": {"this_property": ["r²SCAN+U+rVV10 single point, 13 runs (spin-polarised): from 8 s (18 atoms, 24 k-points) to 42 s (36 atoms, 12 k-points) on 16 vCPUs (Intel Xeon), summing to 3.9 min.", "UppASD, classical Heisenberg Monte Carlo temperature scan with the model's ground state and spin waves (2 spins and 10 couplings per cell, supercells of some thousands of spins): 15 s on 16 vCPUs (Intel Xeon).", "Together these used 67 vCPU-minutes."]}}